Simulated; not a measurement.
{"formula": "CaCuRhF6", "space_group": "P4_2nm", "property": "relaxed structure and formation energy", "method": {"name": "r²SCAN", "program": "dft", "known_error": "On oxides and halides in our tests, it missed measured formation enthalpies by 0.07 eV per atom and volumes by 1% on average. Its competing phases and elements may have used any of our builds. Put on one zero, their energies agreed within 0.13 meV per atom in nine of ten, but about one magnetic run in fifty ended in another state."}, "notes": ["A learned potential took the relaxation's first steps, and DFT finished it. No distortion of lower symmetry was looked for, except any that an order of spins or orbitals brings, so the crystal may be unstable against one.", "The hull is built from a list of measured and predicted phases of these elements, in the same method. Most of those were relaxed by a learned potential and then loosely by DFT, which in a few left the potential's cell as it was.", "In our tests the cohesive energies of 22 transition metals missed by 0.4 eV per atom on average, and a compound carries its elements' errors in proportion.", "A label such as F1 counts that element's sites, in the structure's order.", "The formation energy is relative to fcc Ca, fcc Cu, fcc Rh and F₂ molecules.", "Our list of phases has no other structure of this formula, so none was compared.", "r²SCAN puts Cu's and Ag's filled d levels too high, so such a compound's gap is typically 1 to 2 eV too narrow, and can close."], "structure": {"cell": {"a": 4.928, "c": 9.941}, "sites": [["Ca", "2a", 0, 0, 0], ["Cu", "2a", 0, 0, 0.3288], ["Rh", "2a", 0, 0, 0.6678], ["F", "4c", 0.1813, 0.1813, 0.5086], ["F", "4c", 0.1981, 0.1981, 0.8174], ["F", "4c", 0.21, 0.21, 0.1728]], "relaxed_in": "r²SCAN", "before_relaxation": {"source": "a calculated one from the Alexandria database", "space_group": "P4_2nm", "cell": {"a": 5.005, "c": 10.06}, "sites": [["Ca", "2a", 0, 0, 0], ["Cu", "2a", 0, 0, 0.3282], ["Rh", "2a", 0, 0, 0.6675], ["F", "4c", 0.1814, 0.1814, 0.5071], ["F", "4c", 0.1982, 0.1982, 0.8184], ["F", "4c", 0.2089, 0.2089, 0.1729]]}}, "values": {"formation_energy_eV_per_atom": -2.449, "energy_above_hull_meV_per_atom": 128, "cohesive_energy_eV_per_atom": 4.3, "band_gap_eV": 0.72, "gap_is_direct": true, "least_direct_gap_eV": 0.72, "density_g_per_cm3": 4.41, "volume_Å3_per_atom": 13.41, "magnetic_order": "none", "dimensions_of_bonding": 3, "is_polar": true, "nearest_neighbours_Å": {"Rh–F": 2.02, "Cu–F": 2.11, "Ca–F": 2.22}, "neighbours": {"Ca": "6 F (2 at 2.22, 2 at 2.26 and 2 at 2.28 Å) [CaF₆ octahedron, angles 75 to 102°]", "Cu": "6 F (2 at 2.11, 2 at 2.13 and 2 at 2.19 Å) [CuF₆ octahedron, angles 71 to 101°]", "Rh": "6 F (4 at 2.02 and 2 at 2.03 Å) [RhF₆ octahedron, angles 77 to 99°]", "F1": "1 Rh at 2.02 Å, 1 Cu at 2.19 Å and 1 Ca at 2.22 Å", "F2": "1 Rh at 2.03 Å, 1 Cu at 2.11 Å and 1 Ca at 2.28 Å", "F3": "1 Rh at 2.02 Å, 1 Cu at 2.13 Å and 1 Ca at 2.26 Å"}, "shortest_distances_of_other_pairs_Å": {"Ca–Cu": 3.27, "Ca–Rh": 3.3, "Cu–Rh": 3.37}, "lowest_mixture_of_other_formulas": [{"formula": "CaCuF4", "space_group": "I4/mcm", "share_of_atoms": 0.667, "formation_energy_eV_per_atom": -3.06, "structure_is_from": "the Materials Project"}, {"formula": "RhF3", "space_group": "R-3c", "share_of_atoms": 0.296, "formation_energy_eV_per_atom": -1.811, "structure_is_from": "the Materials Project"}, {"formula": "Rh", "share_of_atoms": 0.037}], "energy_above_that_mixture_meV_per_atom": 128}, "notes_on_the_results": {"notes": ["Through its 6 F, Ca shares edges with 1 Cu and 1 Rh, and corners with 4 Cu and 4 Rh. Through its 6 F, Cu shares edges with 1 Ca and 1 Rh, and corners with 4 Ca and 4 Rh. Through its 6 F, Rh shares edges with 1 Ca and 1 Cu, and corners with 4 Ca and 4 Cu.", "No moments survive from a start with parallel spins.", "The band gap is direct, at A."]}, "run_times": {"relaxation_and_ground_state": ["The learned potential PET-MAD, first guess at the structure, which DFT may not use (18 atoms): 9 s on 4 vCPUs (AMD EPYC).", "r²SCAN single point, 3 runs (18 atoms): from 27 s (192 k-points) to 42 s (256 k-points) on 4 vCPUs (AMD EPYC), summing to 99 s.", "r²SCAN relaxation (18 atoms, 72 k-points, 5 steps): 29 s on 4 vCPUs (AMD EPYC).", "r²SCAN single point with band energies (18 atoms, 100 k-points, bands at 79 k-points): 16 s on 16 vCPUs (AMD EPYC).", "r²SCAN single point with band energies (18 atoms, 100 k-points, bands at 3 k-points): 22 s on 4 vCPUs (AMD EPYC).", "Together these used 15 vCPU-minutes."]}}